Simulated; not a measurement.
{"formula": "Sr2EuCu2RuO8", "space_group": "P4/mmm", "property": "relaxed structure and formation energy", "method": {"name": "r²SCAN+U (U = 3 eV on Cu)", "program": "dft", "known_error": "On oxides, oxysalts and halides of mono- and divalent Cu in our tests, each left out of the fit of its elements' energies, it missed measured formation enthalpies by 0.02 eV per atom on average. Its competing phases and elements may have used one too. Put on one zero, their energies agreed within 0.13 meV per atom in nine of ten, but about one magnetic run in fifty ended in another state."}, "notes": ["A learned potential took the relaxation's first steps, and DFT finished it. No distortion of lower symmetry was looked for, except any that an order of spins or orbitals brings, so the crystal may be unstable against one.", "The hull is built from a list of measured and predicted phases of these elements, in the same method. Most of those were relaxed by a learned potential and then loosely by DFT, which in a few left the potential's cell as it was.", "The energies of the metals with a U, and of O₂, F₂ and Cl₂, each have a shift that is fitted to measured formation enthalpies.", "A label such as O1 counts that element's sites, in the structure's order.", "Our list of phases has no other structure of this formula, so none was compared.", "r²SCAN puts Eu's filled 4f levels too high, which narrows the gap of a compound of divalent Eu or closes it, and its volume can be 5% too small. It also binds trivalent Eu too weakly, by about 0.6 eV for each Eu atom beyond its usual error, in our test against measurement.", "Its gap is called direct or indirect in the zone of the magnetic cell, which is twice as large as the crystal's primitive cell and folds its bands.", "Beside the open 4f shell of trivalent Ce, Eu or Yb, the gap in r²SCAN+U usually opens at the 4f levels, and was 4 to 8 times too narrow in our tests on five oxides.", "The calculation leaves out spin–orbit coupling, which is strong on Ru, and can change or remove the moments, and with them the order and any gap.", "r²SCAN+U can choose the wrong magnetic order, or give one to a crystal that really has none.", "Where Cu is beyond divalent, the gap and the moments can be false: r²SCAN with a U gave both to LaCuO₃, whose films are paramagnetic metals (Wang et al., arXiv:2504.07369, 2025)."], "caution": "Some of these results are doubtful; see the notes after them.", "structure": {"cell": {"a": 3.855, "c": 11.549}, "sites": [["Sr", "2g", 0, 0, 0.3067], ["Eu", "1a", 0, 0, 0], ["Cu", "2h", 0.5, 0.5, 0.1425], ["Ru", "1d", 0.5, 0.5, 0.5], ["O", "2e", 0, 0.5, 0.5], ["O", "2h", 0.5, 0.5, 0.3329], ["O", "4i", 0, 0.5, 0.1294]], "relaxed_in": "r²SCAN+U (U = 3 eV on Cu)", "before_relaxation": {"source": "a calculated one from the Open Quantum Materials Database", "space_group": "P4/mmm", "cell": {"a": 3.81, "c": 11.56}, "sites": [["Sr", "2g", 0, 0, 0.2969], ["Eu", "1a", 0, 0, 0], ["Cu", "2h", 0.5, 0.5, 0.138], ["Ru", "1d", 0.5, 0.5, 0.5], ["O", "2e", 0, 0.5, 0.5], ["O", "2h", 0.5, 0.5, 0.3309], ["O", "4i", 0, 0.5, 0.1377]]}}, "values": {"formation_energy_eV_per_atom": -2.09, "energy_above_hull_meV_per_atom": 12, "band_gap_eV": 0.35, "gap_is_direct": false, "least_direct_gap_eV": 0.59, "density_g_per_cm3": 6.61, "volume_Å3_per_atom": 12.26, "magnetic_order": "antiferromagnetic", "kind_of_order_is_decided_in_this_method": true, "net_moment_μB_per_formula_unit": 0.0, "dimensions_of_bonding": 3, "is_polar": false, "nearest_neighbours_Å": {"Cu–O": 1.93, "Ru–O": 1.93, "Eu–O": 2.44, "Sr–O": 2.74}, "neighbours": {"Sr": "12 O (4 at 2.74, 4 at 2.81 and 4 at 2.95 Å) [SrO₁₂ cuboctahedron]", "Eu": "8 O at 2.44 Å [EuO₈ cube]", "Cu": "5 O (4 at 1.93 and 1 at 2.20 Å) [CuO₅ square pyramid]", "Ru": "6 O at 1.93 Å [RuO₆ octahedron]", "O1": "2 Ru at 1.93 Å (180° apart) and 4 Sr at 2.95 Å", "O2": "1 Ru at 1.93 Å, 1 Cu at 2.20 Å (Ru–O–Cu 180°) and 4 Sr at 2.74 Å", "O3": "2 Cu at 1.93 Å (171° apart), 2 Eu at 2.44 Å and 2 Sr at 2.81 Å"}, "shortest_distances_of_other_pairs_Å": {"Eu–Cu": 3.18, "Cu–Cu": 3.29, "Sr–Cu": 3.32, "Sr–Ru": 3.52, "Sr–Eu": 3.54, "Sr–Sr": 3.86, "Eu–Eu": 3.86, "Ru–Ru": 3.86}, "lowest_mixture_of_other_formulas": [{"formula": "Sr2EuRuO6", "space_group": "P2_1/c", "share_of_atoms": 0.714, "formation_energy_eV_per_atom": -2.618, "structure_is_by_analogy": true}, {"formula": "CuO", "space_group": "C2/c", "share_of_atoms": 0.286, "formation_energy_eV_per_atom": -0.813, "structure_is_from": "the Materials Project"}], "energy_above_that_mixture_meV_per_atom": 12}, "notes_on_the_results": {"notes": ["The formation energy is relative to fcc Sr (ferromagnetic in r²SCAN, unlike the real metal; the moments lower it by about 8 meV per atom), distorted bcc Eu (antiferromagnetic in r²SCAN), Cu's fitted energy, hcp Ru and O₂'s fitted energy.", "Its Eu has a moment of about 6 μB, which marks it as trivalent, or nearly so. The real trivalent ion has no moment in its ground state, since its orbital moment, which is left out here, cancels its spin. r²SCAN+U also puts its one empty majority-spin 4f level at or just above the Fermi level, which closes any real gap or makes it far too narrow.", "Occupations of the d shells' natural orbitals, out of 1 for each spin, with U = 3 eV on Cu: Cu, majority 1.00 × 3, 0.97 × 2 and minority 1.00 × 2, 0.99, 0.97, 0.42.", "The electrons with a U may settle in several states, and this is the lowest that a search found in this cell."]}, "run_times": {"relaxation_and_ground_state": ["r²SCAN+U single point, 12 runs (spin-polarised): from 15 s (14 atoms, 128 k-points, light settings) to 38 s (28 atoms, 64 k-points, light settings) on 4 vCPUs (AMD EPYC), summing to 4.5 min.", "r²SCAN+U single point, 9 runs (spin-polarised): from 14 s (28 atoms, 64 k-points, light settings) to 43 s (28 atoms, 128 k-points) on 16 vCPUs (AMD EPYC), summing to 3.5 min.", "r²SCAN+U search for the lowest filling of the orbitals, 2 runs (spin-polarised, light settings): 28 s (28 atoms, 9 k-points) and 40 s (14 atoms, 16 k-points) on 4 vCPUs (AMD EPYC).", "r²SCAN+U relaxation, 3 runs (spin-polarised): from 24 s (14 atoms, 256 k-points, 7 steps) to 59 s (28 atoms, 147 k-points, 6 steps) on 16 vCPUs (AMD EPYC), summing to 2.0 min.", "r²SCAN+U single point with band energies, 2 runs (28 atoms, 128 k-points, spin-polarised): 38 s (bands at 27 k-points) and 2.0 min (bands at 58 k-points) on 16 vCPUs (AMD EPYC).", "Together these used 2.6 vCPU-hours."]}}